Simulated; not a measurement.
{"formula": "Rh7Bi4S4", "space_group": "C2/m", "property": "Bader charges", "method": {"name": "r²SCAN, with Bader's analysis of the density", "program": "our DFT code", "known_error": "In our tests on over 100 crystals, our DFT code's and VASP's mean charges of an element differed by 0.01 e in the median, and by about 0.3 e at most, in perchlorates, where our DFT code's match a calculation with all the electrons."}, "notes": ["Sites are numbered by element in the order of the structure's list, and are given only where an element's atoms differ by 0.05 e or more.", "A Bader charge is not an oxidation state: in a salt it's usually smaller, and in an alloy it also counts how the atoms share the space.", "Our own script averages the atoms' charges, and gives any maximum of the density on a bond between two like atoms of a non-metal or metalloid to those atoms.", "Electrons between the atoms, as in an electride, count as an atom's unless the density has a maximum there.", "The values leave out spin–orbit coupling."], "values": {"mean_charges_e": {"Rh": -0.02, "Bi": 0.55, "S": -0.52}, "charges_of_unlike_sites_e": {"Rh1": 0.23, "Rh2": -0.11, "Rh3": -0.04, "Rh4": -0.02, "Bi1": 0.6, "Bi2": 0.5}, "mean_basin_volumes_Å3": {"Rh": 16.9, "Bi": 24.2, "S": 18.3}}, "structure": {"cell": {"a": 11.505, "b": 7.973, "c": 7.903, "beta": 127.24}, "sites": [["Rh", "2a", 0, 0, 0], ["Rh", "4f", 0.25, 0.25, 0.5], ["Rh", "4h", 0, 0.1888, 0.5], ["Rh", "4i", 0.4763, 0, 0.1574], ["Bi", "4i", 0.247, 0, 0.7507], ["Bi", "4i", 0.3097, 0, 0.3061], ["S", "8j", 0.0063, 0.2125, 0.2124]], "relaxed_in": "r²SCAN", "starting_structure": "a calculated one from the Materials Cloud three-dimensional crystals database, as copied in the data set Massive Atomic Diversity"}, "ground_state": {"method": "r²SCAN", "program": "our DFT code", "energy_above_hull_meV_per_atom": 8, "magnetic_order": "none"}, "run_times": {"this_property": ["Our DFT code, r²SCAN single point with Bader charges (15 atoms, 7×7×7 k-mesh): 17 s on 16 vCPUs (AMD EPYC)."]}}